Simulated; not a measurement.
{"formula": "Cu3CoS4", "space_group": "P-43m", "property": "relaxed structure and formation energy", "method": {"name": "r²SCAN", "program": "dft", "known_error": "On magnetic metals in our tests, it missed measured formation enthalpies by 0.08 eV per atom and volumes by 2% on average. Its competing phases and elements may have used any of our builds. Put on one zero, their energies agreed within 0.13 meV per atom in nine of ten, but about one magnetic run in fifty ended in another state."}, "notes": ["A learned potential took the relaxation's first steps, and DFT finished it. No distortion of lower symmetry was looked for, except any that an order of spins or orbitals brings, so the crystal may be unstable against one.", "The hull is built from a list of measured and predicted phases of these elements, in the same method. Most of those were relaxed by a learned potential and then loosely by DFT, which in a few left the potential's cell as it was.", "In our tests the cohesive energies of 22 transition metals missed by 0.4 eV per atom on average, and a compound carries its elements' errors in proportion.", "The states at the Fermi level are averaged over about 0.1 eV.", "Without a U, r²SCAN can turn an insulating sulfide or selenide with moments into a metal, as r²SCAN did GaV₄S₈ in our tests, though most such metals had no gap in HSE06 either.", "r²SCAN can give a metal moments that are too large, or that the real one lacks, and can choose the wrong order."], "caution": "Some of these results are doubtful; see the notes after them.", "values": {"formation_energy_eV_per_atom": -0.276, "energy_above_hull_meV_per_atom": 107, "cohesive_energy_eV_per_atom": 3.8, "band_gap_eV": 0.0, "states_at_fermi_level_per_eV_per_atom": 0.43, "unenhanced_sommerfeld_coefficient_mJ_per_K2_per_mol_of_atoms": 1.02, "density_g_per_cm3": 4.27, "volume_Å3_per_atom": 18.37, "magnetic_order": "antiferromagnetic", "kind_of_order_is_decided_in_this_method": true, "net_moment_μB_per_formula_unit": 0.0, "dimensions_of_bonding": 3, "is_polar": false, "nearest_neighbours_Å": {"Co–S": 2.24, "Cu–S": 2.27}, "neighbours": {"Cu": "4 S at 2.27 Å and 2 Co at 2.64 Å [CuS₄ tetrahedron]", "Co": "4 S at 2.24 Å and 6 Cu at 2.64 Å [CoS₄ tetrahedron]", "S": "1 Co at 2.24 Å and 3 Cu at 2.27 Å"}, "shortest_distances_of_other_pairs_Å": {"Cu–Cu": 3.73}, "lowest_mixture_of_other_formulas": [{"formula": "CuCo2S4", "space_group": "Fd-3m", "share_of_atoms": 0.438, "formation_energy_eV_per_atom": -0.516, "structure_is_from": "the Materials Project"}, {"formula": "Cu3S2", "space_group": "P-42_1m", "share_of_atoms": 0.312, "formation_energy_eV_per_atom": -0.267, "structure_is_by_analogy": true}, {"formula": "CuS", "space_group": "R-3m", "share_of_atoms": 0.25, "formation_energy_eV_per_atom": -0.293, "structure_is_from": "our own calculations"}], "energy_above_that_mixture_meV_per_atom": 107}, "structure": {"cell": {"a": 5.277}, "sites": [["Cu", "3c", 0, 0.5, 0.5], ["Co", "1b", 0.5, 0.5, 0.5], ["S", "4e", 0.2549, 0.2549, 0.2549]], "relaxed_in": "r²SCAN", "before_relaxation": {"source": "a calculated one from the Alexandria database", "space_group": "P-43m", "cell": {"a": 5.409}, "sites": [["Cu", "3c", 0, 0.5, 0.5], ["Co", "1b", 0.5, 0.5, 0.5], ["S", "4e", 0.2684, 0.2684, 0.2684]]}}, "notes_on_the_results": {"notes": ["Through its 4 S, Cu shares edges with 2 Co, and corners with 8 Cu (Cu–S–Cu 111°). Through its 4 S, Co shares edges with 6 Cu.", "The formation energy is relative to fcc Cu, ferromagnetic fcc Co (lower in r²SCAN than its usual form) and orthorhombic S₈.", "Another structure of this formula, one built by analogy in space group I-42m, lies 69 meV per atom below the crystal. That structure has a formation energy of −0.345 eV per atom and 17.1 Å³ per atom, and is listed with 8 atoms in its primitive cell. On its own mesh of k-points, that structure's gap is zero in r²SCAN (a full calculation may find another magnetic order, and a gap that differs by about 1 eV).", "The CuS in the mixture lies 8 meV per atom below a measured form, which is in space group P6_3/mmc (COD 9009723).", "The Co ions lie on a symmetry axis and, by a rough count from the net moment, may have their d level partly filled, and no run started from a Jahn–Teller distortion that alternates from ion to ion. So r²SCAN could have missed a gap that needs such a distortion, or an order of the orbitals or charges.", "In its magnetic order, a distortion strains the crystal by up to 2.0%, which is averaged out in the structure that is given."]}, "run_times": {"relaxation_and_ground_state": ["The learned potential PET-OMat, first guess at the structure, which DFT may not use (8 atoms): 11 s on 4 vCPUs (AMD EPYC).", "r²SCAN single point, 15 runs: from 4 s (8 atoms, 250 k-points, light settings) to 54 s (16 atoms, 128 k-points, spin-polarised, light settings) on 4 vCPUs (Intel Xeon), summing to 6.4 min.", "r²SCAN single point, 4 runs (16 atoms, spin-polarised): from 13 s (250 k-points, light settings) to 23 s (294 k-points) on 16 vCPUs, summing to 69 s.", "r²SCAN relaxation, 3 runs (8 atoms): from 11 s (256 k-points, 2 steps) to 14 s (256 k-points, spin-polarised, 2 steps) on 4 vCPUs (Intel Xeon), summing to 37 s.", "r²SCAN relaxation, 3 runs (spin-polarised): from 10 s (8 atoms, 256 k-points, 6 steps) to 27 s (16 atoms, 100 k-points, 6 steps) on 16 vCPUs (Intel Xeon), summing to 52 s.", "r²SCAN single point with band energies (16 atoms, 294 k-points, bands at 102 k-points, spin-polarised): 39 s on 16 vCPUs (Intel Xeon).", "Together these used 71 vCPU-minutes."]}}